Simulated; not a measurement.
{"subject": "A step of wet etching: the Si–H bond of Si(SiH₃)₃–H, attacked in water by water, with 4 further water molecules", "context": "The cluster is a free molecule that stands for one site of silicon, with no lattice to hold it. The etchant is met in rinses and every aqueous bath. Clusters and etchants are crossed systematically, so this needn't be a workable etch, and one step's rate isn't a film's etch rate.", "cluster_smiles": "[SiH3][Si:1]([SiH3])([SiH3])[H:2]", "etchant_smiles": "[OH2:3]", "numbered_atoms": "1 is the centre, 2 leaves it, and 3 or an atom like it attacks. Protons on N, O, S and halogens are free to move, so the names are of the starting forms.", "total_charge": 0, "method": {"search": "A learned potential (OrbMol-v2), with a correction for the solvent that we fitted to DFT, searched at random for the complexes, intermediates and saddles, with protons passing directly or by way of the other molecules. It kept only paths on which the named etchant breaks the named bond, though a water may bind the centre too, and which leave the cluster's other bonds whole. So an attack by another of the molecules, on another bond or on a capping group may be faster. Most of that search ran on a quicker network that we taught to copy the potential, which then refined the lowest. All structures are closed shells, so no path by way of radicals, or of the solid's own electrons and holes, was searched.", "structures_and_vibrations": "B3LYP-D4 in PySCF, in a C-PCM continuum of water with SMD's radii (but at least 2 Å for metals), then converged the lowest candidates, followed each saddle downhill to both its ends by relaxations in short steps, and gave the vibrations, by differences of its forces. Its basis is def2-SVP on H to F, and def2-TZVP on heavier atoms without the main groups' f functions, with diffuse functions on N, chalcogens and halogens. Every structure, vibration and energy here is from DFT or beyond. ", "energies": "Final energies are single points by PySCF, in the def2-TZVPD basis with density fitting, in SMD's continuum of water at 25 °C, with SMD18's radii for Br and I and at least 2 Å for each metal. Elements past Kr have def2's scalar-relativistic core potentials, and there is no other relativity, no spin–orbit coupling and no counterpoise correction. The second continuum is C-PCM, with 1.2 times the van der Waals radii (1.32 Å for H, and at least 2.4 Å for metals) and no surface tensions. The values in a vacuum are on the same structures. There most ions with two or more negative charges don't bind their last electrons, which only the basis holds in. CCSD(T) is a composite estimate of its basis limit in a vacuum, with ωB97M-V's solvation energy added: Hartree–Fock in quadruple zeta, MP2's correlation extrapolated from triple and quadruple zeta (both by PySCF), and Psi4's DLPNO-CCSD(T) less its local MP2 in triple zeta, with its normal cut-offs, but for a tight one on pairs and looser ones on triples. The bases are jun-cc-pV(n+d)Z for H, B to F and Al to Cl, cc-pwCVnZ for the d block, and aug-cc-pwCVnZ less its highest diffuse shell for the heavier p block, with core potentials from Cu on. The d block's outer cores and the heavier p block's d shells are correlated, and other cores are frozen. On 14 small reactions of ours, the local approximation was 0.014 eV (0.6% of their mean size) from canonical CCSD(T) on average, and at most 0.04 eV (3%), and bound every complex a little too weakly.", "charges_and_bond_orders": "Charges, Wiberg's bond orders (both in intrinsic atomic orbitals) and frontier levels are ωB97M-V's in SMD. Atoms are numbered by their lines in that point's own structure, and angles are in degrees.", "free_energies": "A free energy adds to each method's energy the zero-point and thermal terms of a rigid rotor and harmonic oscillator, with Grimme's free-rotor entropy for soft modes, at 1 mol/L. Each state is the lowest arrangement that was found for it, with no symmetry number or entropy of conformers, so values are for one bond. Changes of conformer and of hydrogen bonds, the moves of protons away from an intermediate's centre or within the reactants' and products' complexes, and a metal's uptake of water are all taken to be fast.", "barriers_and_rates": "The barrier is the largest rise in free energy along the path, from the separate reactants, their complex, or any intermediate that is reached before that rise's top. B3LYP-D4, with estimated thermal terms, judges which minima off the path are so reached. But where such a minimum seemed deep enough to raise the barrier, and its way in lay within about 30 kJ/mol of that top, ωB97M-V at 25 °C settles it for all methods. Every method's barrier is along the path that is lowest by ωB97M-V, which needn't be its own lowest. Rates are Eyring's, with no tunnelling or recrossing. The continuum is that of pure water at 25 °C at every temperature, which is a rough stand-in for a hot or concentrated bath, and its own entropy is counted in the energy. Bringing molecules together costs a gas's entropy here, so a barrier from the separate reactants probably grows too fast with temperature, by roughly 15 kJ/mol in 100 K, and these rates give no reliable activation energy."}, "known_errors": "These calculations missed their check against measurements, in every method. On 31 measured rates of molecules in water, ωB97M-V's barriers are 13 kJ/mol (17%) off on average, which is over a hundredfold in rate. It orders 49 of 53 clearly different pairs of molecules' rates rightly, but its differences are about as far off as the measured ones are large. Against 19 etch rates of Si, Ge and their compounds, each taken as one site's barrier, it's 27 kJ/mol (30%) off, and orders only 16 of 21 clear pairs rightly, so it doesn't predict selectivities. Its 22 activation energies are 30 kJ/mol (51%) too low on average. No molecule tested an oxidation, fluoride's attack on Si, or any bond of Si or Ge but Si–O, and nothing tested HfO₂, ZrO₂, a low-k film or any III–V compound but AlN. For Si–Si and Si–H bonds, ωB97M-V's barriers are 4 kJ/mol (5%) off on average against five etch rates of silicon, in baths with no oxidant. In our own tests, three new searches in place of the one, with an earlier and less thorough way of following them up, moved 102 barriers by 4 kJ/mol (6%) on average, 13 of them by over 10, and by at most 26. Converging and vibrating the structures again in a triple-zeta basis on every atom moved 21 smaller cases' barriers by 1.2 kJ/mol (1.4%) on average, and by at most 4. The forces leave out the grid's response. Adding it, on a finer grid, moved 34 structures' free energies by 0.3 kJ/mol on average (0.4% of a typical barrier), and by at most 3.", "separate_reactants": {"about": "The zero of every level is the cluster alone at 1 mol/L, and the etchant together with its waters at 11.1 mol/L, which is pure water's 55.3 shared among such clusters, each in the continuum.", "cluster": {"centre": "Si2", "centre's_charge": -0.0, "centre's_neighbours": [{"atoms": "Si2–H8", "group": "H, which leaves", "length_ang": 1.491, "bond_order": 0.96, "charge": -0.09}, {"atoms": "Si2–Si1", "group": "SiH₃", "length_ang": 2.346, "bond_order": 1.0, "charge": 0.41, "angle_from_the_leaving_atom": 109}, {"atoms": "Si2–Si3", "group": "SiH₃", "length_ang": 2.346, "bond_order": 1.0, "charge": 0.41, "angle_from_the_leaving_atom": 109}, {"atoms": "Si2–Si4", "group": "SiH₃", "length_ang": 2.346, "bond_order": 1.0, "charge": 0.41, "angle_from_the_leaving_atom": 109}], "highest_filled_eV": -9.767, "lowest_empty_eV": 1.078}, "etchant_with_its_waters": {"molecules": "5 H₂O", "highest_filled_eV": -11.423, "imaginary_modes_counted_as_real_per_cm": ["6i"]}}, "mechanism": "associative: the centre takes a new group, and the bond breaks afterwards", "lowest_path_found": [{"point": "the reactants' complex", "molecules": "Si₄H₁₀ + 5 H₂O", "free_energy_at_25_C_kJ_per_mol": {"ωB97M-V": 25.5, "PBE0-D3(BJ)": 25.9, "r²SCAN-D4": 25.2, "LC-ωPBE-D3(BJ)": 24.8, "ωB97M-V in C-PCM": 31.7}, "energy_without_thermal_terms_by_ωB97M-V_kJ_per_mol": -22.8, "centre": "Si2", "centre's_charge": -0.0, "centre's_neighbours": [{"atoms": "Si2–H5", "group": "H, which leaves", "length_ang": 1.483, "bond_order": 0.96, "charge": -0.09}, {"atoms": "Si2–Si1", "group": "SiH₃", "length_ang": 2.345, "bond_order": 1.0, "charge": 0.41, "angle_from_the_leaving_atom": 110}, {"atoms": "Si2–Si3", "group": "SiH₃", "length_ang": 2.345, "bond_order": 1.0, "charge": 0.41, "angle_from_the_leaving_atom": 109}, {"atoms": "Si2–Si4", "group": "SiH₃", "length_ang": 2.346, "bond_order": 1.0, "charge": 0.41, "angle_from_the_leaving_atom": 109}]}, {"point": "saddle 1", "what": "Between the two ends of its descents, Si2–O6 forms, H23 moves from O6 to O7 and H24 moves from O7 to O8.", "unstable_mode_per_cm": "365i", "that_mode_mostly_changes": ["O7–H24", "O8–H24"], "free_energy_at_25_C_kJ_per_mol": {"ωB97M-V": 122.6, "PBE0-D3(BJ)": 113.3, "r²SCAN-D4": 107.6, "LC-ωPBE-D3(BJ)": 124.7, "ωB97M-V in C-PCM": 131.8}, "energy_without_thermal_terms_by_ωB97M-V_kJ_per_mol": 72.1, "centre": "Si2", "centre's_charge": 0.34, "centre's_neighbours": [{"atoms": "Si2–H5", "group": "H, which leaves", "length_ang": 1.496, "bond_order": 0.89, "charge": -0.15}, {"atoms": "Si2–Si1", "group": "SiH₃", "length_ang": 2.525, "bond_order": 0.74, "charge": 0.15, "angle_from_the_leaving_atom": 87}, {"atoms": "Si2–Si3", "group": "SiH₃", "length_ang": 2.343, "bond_order": 0.97, "charge": 0.34, "angle_from_the_leaving_atom": 120}, {"atoms": "Si2–Si4", "group": "SiH₃", "length_ang": 2.344, "bond_order": 0.96, "charge": 0.34, "angle_from_the_leaving_atom": 123}, {"atoms": "Si2–O6", "group": "OH", "length_ang": 1.923, "bond_order": 0.34, "charge": -0.86, "hydrogen_bonds_accepted": 2, "angle_from_the_leaving_atom": 89}], "other_changing_bonds": [{"atoms": "O6–H23", "length_ang": 1.527, "bond_order": 0.2}, {"atoms": "O7–H23", "length_ang": 1.033, "bond_order": 0.65}, {"atoms": "O7–H24", "length_ang": 1.271, "bond_order": 0.36}, {"atoms": "O8–H24", "length_ang": 1.153, "bond_order": 0.47}]}, {"point": "intermediate 1", "what": "an adduct", "molecules": "Si₄H₁₁O⁻ + H₃O⁺ + 3 H₂O", "free_energy_at_25_C_kJ_per_mol": {"ωB97M-V": 120.6, "PBE0-D3(BJ)": 115.4, "r²SCAN-D4": 110.3, "LC-ωPBE-D3(BJ)": 127.3, "ωB97M-V in C-PCM": 130.7}, "energy_without_thermal_terms_by_ωB97M-V_kJ_per_mol": 65.1, "centre": "Si2", "centre's_charge": 0.38, "centre's_neighbours": [{"atoms": "Si2–H5", "group": "H, which leaves", "length_ang": 1.497, "bond_order": 0.88, "charge": -0.16}, {"atoms": "Si2–Si1", "group": "SiH₃", "length_ang": 2.343, "bond_order": 0.96, "charge": 0.34, "angle_from_the_leaving_atom": 124}, {"atoms": "Si2–Si3", "group": "SiH₃", "length_ang": 2.343, "bond_order": 0.96, "charge": 0.34, "angle_from_the_leaving_atom": 120}, {"atoms": "Si2–Si4", "group": "SiH₃", "length_ang": 2.548, "bond_order": 0.71, "charge": 0.13, "angle_from_the_leaving_atom": 85}, {"atoms": "Si2–O8", "group": "OH", "length_ang": 1.881, "bond_order": 0.37, "charge": -0.87, "hydrogen_bonds_accepted": 2, "angle_from_the_leaving_atom": 90}]}, {"point": "saddle 2", "what": "Between the two ends of its descents, Si2–H5 breaks, H23 moves from O10 to O7 and H24 moves from O7 to H5.", "unstable_mode_per_cm": "592i", "that_mode_mostly_changes": ["O10–H23", "O7–H23", "H5–H24"], "free_energy_at_25_C_kJ_per_mol": {"ωB97M-V": 127.8, "PBE0-D3(BJ)": 119.1, "r²SCAN-D4": 111.1, "LC-ωPBE-D3(BJ)": 127.3, "ωB97M-V in C-PCM": 141.4}, "energy_without_thermal_terms_by_ωB97M-V_kJ_per_mol": 84.5, "centre": "Si2", "centre's_charge": 0.35, "centre's_neighbours": [{"atoms": "Si2–H5", "group": "H, which leaves", "length_ang": 1.734, "bond_order": 0.49, "charge": -0.32}, {"atoms": "Si2–Si1", "group": "SiH₃", "length_ang": 2.35, "bond_order": 0.95, "charge": 0.34, "angle_from_the_leaving_atom": 83}, {"atoms": "Si2–Si3", "group": "SiH₃", "length_ang": 2.341, "bond_order": 0.96, "charge": 0.37, "angle_from_the_leaving_atom": 80}, {"atoms": "Si2–Si4", "group": "SiH₃", "length_ang": 2.344, "bond_order": 0.96, "charge": 0.36, "angle_from_the_leaving_atom": 83}, {"atoms": "Si2–O6", "group": "OH", "length_ang": 1.811, "bond_order": 0.45, "charge": -0.93, "hydrogen_bonds_accepted": 1, "angle_from_the_leaving_atom": 177}], "other_changing_bonds": [{"atoms": "H5–H24", "length_ang": 1.334, "bond_order": 0.15}, {"atoms": "O7–H23", "length_ang": 1.181, "bond_order": 0.45}, {"atoms": "O7–H24", "length_ang": 1.034, "bond_order": 0.66}, {"atoms": "O10–H23", "length_ang": 1.238, "bond_order": 0.39}], "other_imaginary_modes_counted_as_real_per_cm": ["23i"]}, {"point": "the products' complex", "molecules": "Si₄H₁₀O + H₂ + 4 H₂O", "free_energy_at_25_C_kJ_per_mol": {"ωB97M-V": -14.6, "PBE0-D3(BJ)": -10.6, "r²SCAN-D4": -19.8, "LC-ωPBE-D3(BJ)": -13.1, "ωB97M-V in C-PCM": -13.9}, "energy_without_thermal_terms_by_ωB97M-V_kJ_per_mol": -42.2, "centre": "Si2", "centre's_charge": 0.5, "centre's_neighbours": [{"atoms": "Si2–H5", "group": "H₂, which leaves", "length_ang": 4.444, "bond_order": 0, "charge": 0.0}, {"atoms": "Si2–Si1", "group": "SiH₃", "length_ang": 2.349, "bond_order": 0.97, "charge": 0.38}, {"atoms": "Si2–Si3", "group": "SiH₃", "length_ang": 2.355, "bond_order": 0.95, "charge": 0.36}, {"atoms": "Si2–Si4", "group": "SiH₃", "length_ang": 2.356, "bond_order": 0.95, "charge": 0.35}, {"atoms": "Si2–O9", "group": "OH", "length_ang": 1.674, "bond_order": 0.74, "charge": -0.89, "hydrogen_bonds_accepted": 1}], "imaginary_modes_counted_as_real_per_cm": ["9i"]}], "barrier": {"at_25_C_kJ_per_mol": {"ωB97M-V": 127.8, "PBE0-D3(BJ)": 119.1, "r²SCAN-D4": 111.1, "LC-ωPBE-D3(BJ)": 127.3, "ωB97M-V in C-PCM": 141.4}, "range_over_the_methods_kJ_per_mol": 30.3, "that_range_as_percent_of_ωB97M-V's_barrier": 24, "by_ωB97M-V_it_runs": "from the separate reactants to saddle 2", "its_parts_by_ωB97M-V_kJ_per_mol": {"energy_in_a_vacuum": 112.3, "the_continuum": -27.8, "zero_point_energy": -9.7, "thermal_enthalpy": -3.1, "minus_T_times_entropy": 56.1}, "the_same_rise_by_the_structures'_B3LYP-D4_kJ_per_mol": 145.4}, "rates": [{"celsius": 25, "barrier_by_ωB97M-V_kJ_per_mol": 127.8, "log10_of_the_rate_per_second_in_pure_water": {"ωB97M-V": -9.6, "PBE0-D3(BJ)": -8.1, "r²SCAN-D4": -6.7, "LC-ωPBE-D3(BJ)": -9.5, "ωB97M-V in C-PCM": -12.0}}, {"celsius": 80, "barrier_by_ωB97M-V_kJ_per_mol": 138.4, "log10_of_the_rate_per_second_in_pure_water": {"ωB97M-V": -7.6, "PBE0-D3(BJ)": -6.3, "r²SCAN-D4": -5.1, "LC-ωPBE-D3(BJ)": -7.5, "ωB97M-V in C-PCM": -9.6}}, {"celsius": 160, "barrier_by_ωB97M-V_kJ_per_mol": 153.8, "log10_of_the_rate_per_second_in_pure_water": {"ωB97M-V": -5.6, "PBE0-D3(BJ)": -4.5, "r²SCAN-D4": -3.6, "LC-ωPBE-D3(BJ)": -5.5, "ωB97M-V in C-PCM": -7.2}}], "net_reaction": {"about": "That bond's reaction with the neutral reagent, between separate molecules in the continuum with no explicit water, each at 1 mol/L but for water, which is pure. Against eight measured equilibria, ωB97M-V's net reactions are 28 kJ/mol (109%) too favourable for the four in which HF replaces a borate's OH, and 6 (47%) off on average for the rest.", "smiles": "O + [SiH3][SiH]([SiH3])[SiH3] >> O[Si]([SiH3])([SiH3])[SiH3] + [H][H]", "free_energy_at_25_C_kJ_per_mol": {"ωB97M-V": -34.3, "PBE0-D3(BJ)": -27.4, "r²SCAN-D4": -38.5, "LC-ωPBE-D3(BJ)": -30.3, "CCSD(T)": -31.4, "ωB97M-V in C-PCM": -41.6}, "energy_without_thermal_terms_by_ωB97M-V_kJ_per_mol": -20.8}, "other_saddles_or_held_points": {"about": "These are the structures' own B3LYP-D4 energies, with no thermal terms, above the reactants' complex. None is on the paths above.", "list": [{"between": ["the reactants' complex", "the products' complex"], "is_a_saddle": true, "energy_kJ_per_mol": 137.5, "changing_bonds_ang": ["Si–H 1.74", "H–H 1.35", "O–H 1.04", "O–H 1.13", "O–H 1.67", "O–H 1.32"]}]}, "starts_in_the_search": 9338, "series": ["Si–H, with H or SiH₃ on the centre, in which what changes is the number of SiH₃ groups on the centre", "Si–H, with OH or SiH₃ on the centre, in which what changes is the number of SiH₃ groups on the centre", "Si–H, with F or SiH₃ on the centre, in which what changes is the number of SiH₃ groups on the centre", "Si–H, with SiH₃ or GeH₃ on the centre, in which what changes is the number of GeH₃ groups on the centre", "M–H with three M′H₃ groups, in which what changes is the elements M and M′", "Si–H, with SiH₃ or OSiH₃ on the centre, in which what changes is the number of OSiH₃ groups on the centre", "Si(SiH₃)₃–H with each etchant"], "structures_ang": {"the separate cluster": ["Si -0.854 -2.035 -0.219", "Si -0.554 0.232 0.304", "Si -0.176 1.452 -1.663", "Si 1.281 0.477 1.745", "H 0.366 -2.557 -0.890", "H -1.093 -2.835 1.012", "H -2.010 -2.222 -1.136", "H -1.780 0.748 0.977", "H 1.048 0.942 -2.337", "H 0.017 2.896 -1.365", "H -1.322 1.314 -2.602", "H 1.491 1.907 2.096", "H 1.077 -0.292 3.001", "H 2.510 -0.028 1.078"], "the reactants' complex": ["Si -0.996 -1.634 -2.133", "Si -0.912 0.441 -1.043", "Si -2.869 0.743 0.213", "Si -0.704 2.155 -2.631", "H 0.264 0.480 -0.140", "O -0.114 0.627 2.829", "O 3.106 0.036 -0.174", "O 1.819 -2.339 0.247", "O -0.270 -1.952 1.956", "O 2.109 1.751 1.707", "H -2.109 -1.627 -3.120", "H -1.240 -2.738 -1.167", "H 0.270 -1.910 -2.861", "H -4.045 0.775 -0.697", "H -2.830 2.023 0.969", "H -3.058 -0.372 1.178", "H -0.659 3.487 -1.971", "H -1.865 2.132 -3.560", "H 0.539 1.986 -3.430", "H -0.192 -0.313 2.524", "H -0.079 0.577 3.796", "H 2.840 0.395 -1.035", "H 2.744 0.675 0.492", "H 2.298 -1.485 0.086", "H 2.483 -2.933 0.627", "H 0.474 -2.105 1.318", "H -1.078 -2.123 1.450", "H 1.322 1.344 2.151", "H 2.751 1.904 2.417"], "saddle 1": ["Si -0.775 3.441 -1.620", "Si -0.066 1.042 -1.276", "Si -1.973 0.384 -2.469", "Si -0.338 1.358 1.030", "H 1.192 1.401 -2.001", "O 0.616 -0.739 -1.023", "O 2.709 -0.914 0.438", "O 2.108 -1.476 2.717", "O 0.011 -2.928 2.591", "O -1.034 -2.488 0.165", "H -2.204 3.841 -1.364", "H 0.000 4.448 -0.812", "H -0.540 3.898 -3.035", "H -2.091 1.121 -3.761", "H -2.078 -1.070 -2.797", "H -3.183 0.730 -1.669", "H 0.694 2.305 1.546", "H -1.662 1.998 1.270", "H -0.274 0.151 1.903", "H 0.870 -1.148 -1.866", "H 1.264 -2.069 2.682", "H 3.163 -0.056 0.402", "H 1.871 -0.830 -0.159", "H 2.388 -1.178 1.639", "H 1.865 -0.670 3.203", "H -0.403 -2.793 1.690", "H 0.217 -3.874 2.647", "H -0.443 -1.823 -0.290", "H -1.902 -2.061 0.220"], "intermediate 1": ["Si 0.493 0.666 -1.494", "Si 0.887 1.401 0.695", "Si 2.605 0.284 1.831", "Si 2.683 2.935 -0.259", "H 0.297 2.653 1.266", "O -2.256 -2.560 -2.768", "O -0.483 -2.232 1.026", "O -0.537 0.393 1.399", "O -2.688 -2.146 -0.238", "O -2.864 0.366 0.116", "H -0.094 1.763 -2.317", "H -0.401 -0.515 -1.676", "H 1.799 0.316 -2.124", "H 3.491 -0.386 0.836", "H 3.469 1.230 2.597", "H 2.178 -0.771 2.799", "H 3.176 3.915 0.774", "H 3.962 2.373 -0.824", "H 2.211 3.842 -1.367", "H -1.457 -2.063 -3.012", "H -2.050 -3.485 -2.982", "H -1.798 -2.292 0.274", "H -0.443 -1.251 1.240", "H -0.704 0.594 2.334", "H -0.511 -2.690 1.881", "H -2.515 -2.330 -1.222", "H -2.863 -1.130 -0.132", "H -2.012 0.466 0.640", "H -3.577 0.655 0.706"], "saddle 2": ["Si 0.900 0.973 1.635", "Si 0.277 -1.102 0.725", "Si -0.296 -2.682 2.355", "Si -0.708 -1.483 -1.368", "H -1.314 -0.549 1.138", "O 1.913 -1.679 0.202", "O -2.657 1.249 0.384", "O 0.978 2.146 -1.938", "O 2.612 -0.018 -1.791", "O -1.533 2.536 -1.327", "H 2.356 1.296 1.538", "H 0.170 2.126 1.042", "H 0.564 0.977 3.090", "H -1.504 -3.452 1.938", "H -0.641 -2.013 3.643", "H 0.754 -3.697 2.678", "H -1.236 -0.236 -1.985", "H 0.164 -2.129 -2.392", "H -1.884 -2.383 -1.180", "H 1.506 2.838 -1.514", "H 2.412 -0.672 -1.066", "H -2.807 1.825 1.154", "H -2.075 1.860 -0.443", "H -2.080 0.462 0.723", "H 1.523 1.319 -1.858", "H 2.595 -0.534 -2.611", "H -0.565 2.301 -1.512", "H 2.587 -1.684 0.900", "H -2.011 2.403 -2.162"], "the products' complex": ["Si 2.242 0.022 -2.349", "Si 0.213 0.459 -1.249", "Si -1.391 1.195 -2.809", "Si 0.537 2.175 0.332", "H -3.598 -1.721 -1.937", "O 1.685 -0.637 3.081", "O 1.605 -2.350 0.954", "O -2.234 -0.781 1.224", "O -0.256 -0.971 -0.514", "O -0.928 0.063 3.441", "H 3.283 -0.419 -1.381", "H 2.077 -1.040 -3.377", "H 2.711 1.264 -3.020", "H -0.905 2.446 -3.451", "H -2.691 1.484 -2.145", "H -1.624 0.180 -3.872", "H -0.702 2.419 1.118", "H 0.894 3.432 -0.380", "H 1.635 1.847 1.280", "H -2.925 -1.673 -1.587", "H 2.171 0.153 2.801", "H 2.423 -2.376 0.435", "H 1.716 -1.247 2.301", "H -2.854 -0.082 0.968", "H -1.800 -0.456 2.058", "H -1.033 -0.915 0.119", "H 0.947 -1.898 0.371", "H -1.222 -0.379 4.251", "H 0.025 -0.194 3.336"]}, "run_times": ["search by a learned potential (OrbMol-v2) plus a model of solvation (29 atoms): 694 s on 32 vCPUs (AMD EPYC).", "convergence of saddles, with the descents to their ends, by B3LYP-D4 in C-PCM water, in PySCF, 3 runs (29 atoms): 528 to 1,351 s each on 8 vCPUs (AMD EPYC, Intel Xeon).", "relaxation of the lowest candidates by B3LYP-D4 in C-PCM water, in PySCF, 3 runs (29 atoms): 352 to 1,127 s each on 8 vCPUs (AMD EPYC, Intel Xeon).", "vibrations by B3LYP-D4 in C-PCM water, in PySCF, 7 runs (14 to 29 atoms): 98 to 1,212 s each on 16 vCPUs (AMD EPYC, Intel Xeon).", "def2-TZVPD single points in PySCF, in four functionals in SMD water, and in ωB97M-V also in C-PCM and a vacuum, 12 runs (2 to 29 atoms): 5 to 1,124 s each on 4 vCPUs (AMD EPYC).", "search by a learned potential (OrbMol-v2) plus a model of solvation, 3 runs (14 to 15 atoms): 21 to 538 s each on 16 vCPUs (AMD EPYC).", "relaxation of the lowest candidates by B3LYP-D4 in C-PCM water, in PySCF, 5 runs (2 to 15 atoms): 12 to 165 s each on 4 vCPUs (AMD EPYC).", "vibrations by B3LYP-D4 in C-PCM water, in PySCF, 3 runs (2 to 15 atoms): 4 to 242 s each on 4 vCPUs (AMD EPYC).", "search by a learned potential (OrbMol-v2) plus a model of solvation, 2 runs (2 to 3 atoms): 10 to 13 s each on 4 vCPUs (AMD EPYC)."]}